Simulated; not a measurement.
{"formula": "Zr2NbSn", "space_group": "P4/mmm", "property": "Bader charges", "method": {"name": "r²SCAN, with Bader's analysis of the density", "program": "our DFT code", "known_error": "In our tests on over 100 crystals, our DFT code's and VASP's mean charges of an element differed by 0.01 e in the median, and by about 0.3 e at most, in perchlorates, where our DFT code's match a calculation with all the electrons."}, "notes": ["A Bader charge is not an oxidation state: in a salt it's usually smaller, and in an alloy it also counts how the atoms share the space.", "Our own script averages the atoms' charges, and gives any maximum of the density on a bond between two like atoms of a non-metal or metalloid to those atoms.", "Electrons between the atoms, as in an electride, count as an atom's unless the density has a maximum there.", "The values leave out spin–orbit coupling."], "structure": {"cell": {"a": 4.679, "c": 3.825}, "sites": [["Zr", "2e", 0, 0.5, 0.5], ["Nb", "1a", 0, 0, 0], ["Sn", "1c", 0.5, 0.5, 0]], "relaxed_in": "r²SCAN", "starting_structure": "a calculated one from the Alexandria database"}, "values": {"mean_charges_e": {"Zr": 0.9, "Nb": -0.4, "Sn": -1.4}, "mean_basin_volumes_Å3": {"Zr": 17.1, "Nb": 22.4, "Sn": 27.1}}, "ground_state": {"method": "r²SCAN", "program": "our DFT code", "energy_above_hull_meV_per_atom": 82, "magnetic_order": "none"}, "run_times": {"this_property": ["Our DFT code, r²SCAN single point with Bader charges (4 atoms, 2,352 k-points): 21 s on 4 vCPUs (Intel Xeon)."]}}